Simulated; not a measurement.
{"kind": "the pinning of a ferroelectric domain wall by a point defect", "material": "ZrO₂", "phase": "the polar orthorhombic phase (Pca2₁), with its long axis a, its polar and spacer layers of oxygen stacked along b, and its polar axis c. Its non-polar parent is taken as the cubic fluorite", "condition": "on its own relaxed lattice", "wall": "180° wall on (010), with the tetragonal pattern kept and the polar layers in register", "domains": "B is A under the operation (−a,b,−c) about a cation's site of the cubic fluorite. The tetragonal pattern is the oxygen columns' alternating shift along a.", "route": "As the wall moves, each oxygen stays within its own tetrahedron of cations.", "defect": "Ce in place of Zr, neutral", "site": "at (0, 0, 0) of the non-polar parent's cell", "method": "Plane-wave PAW DFT at 0 K, with no applied field and no zero-point energy, in our DFT code, whose builds are named with the runs below. The main method is r²SCAN+rVV10, on whose forces the structures were relaxed. The periodic cell has 264 sites and two walls, and is 56 Å long. Its vectors are held at the clean cell's, midway through a step. The defect repeats every 7.3 Å along the wall, one to 54 Å², and every energy is for that area. One wall was put at 4 places, 5.1 Å apart. At each, the defect began on its own site, wherever the switching had carried that, and its diffusion wasn't searched. Deep in a domain the defect lies 16.5 Å or more from either wall. Each time DFT relaxed it, the learned potential PET-MAD then relaxed 11 shaken copies, and DFT tried the lowest other forms that it found, and those from the wall's other places, if any. PET-MAD also relaxed up to 8 starts each time with one nearby oxygen moved by about 1 Å. DFT tried up to three low forms from those, and any like forms from the other places, short of a hop, which lowered none of the structures. A wall's stated distance leaves out any slide or lean of under a fifth of a step. At its lowest place, the host's moves and any empty site count from a clean cell whose wall lies only about there, which can shift them by 0.1 Å or more. A climbing elastic band joins each place to the next. It began on the clean wall's path, and on another too where PET-MAD found a lower one from other orders of the moving rows. The values in r²SCAN, PBEsol, LDA and HSE06 are single points on the main method's structures, stretched to each one's own lattice, which tend to agree better than separate relaxations would. At this wall the LDA can favour the form halfway through a step, where it usually has no point. So its barriers, which count from a band's ends, can lie far under its highest climbs, as they did by 21 to 69% in three alloys that are rich in Zr. Our DFT code's energies are on a shifted 2×2×1 k-mesh, at a cutoff of 540 eV (510 in HSE06). Its search for lower electronic states was on for each of those points, which were closed shells, without spin.", "numerical_checks": "For 55 cases in AlN, GaN and ZnO, a cell of 1.5 or 2 times the area, with longer columns, changed 54 bindings by 0.012 eV on average (7% of their mean size, and 0.15 eV at most, though some under 0.04 eV rose by half or more), and one by 0.22 eV, or 46% (GaN's N vacancy with a charge of +3, which took another form in the wider cell). But the barrier through the defect, less the clean wall's, fell in 46 of the 47 that have one, on average by about 100% of its mean size, and in nine enough to change its sign. For three defects in PbTiO₃, at 2.25 times the area, those two changes were 27% and 87%. For six at HfO₂'s Pbca wall, at twice the area, they were 7% and 104%, and for a charged vacancy the second changed sign. At another of HfO₂'s (010) walls three bindings fell by 8 to 38%, most for a charged vacancy that had held the wall partway through a step. So barriers, and such bindings, hold only for the cell that is named. Other walls of fluorites, and the niobates, hadn't been compared so. In 16 cases VASP's bindings on the same structures differed by 4% on average. Three times as many shaken copies changed none of 15 defects in AlN, HfO₂ and PbTiO₃ by over 1 meV, but shakes can miss a lower form altogether. Only fluorites can have had such starts, and the method says if they did. ", "series": ["The 180° wall on (010), with the tetragonal pattern kept and the polar layers in register, moving so that each oxygen stays within its own tetrahedron of cations, in ZrO₂, on its own relaxed lattice, with a defect at (0, 0, 0) of the non-polar parent's cell, in a supercell of 264 sites, changing the defect", "The 180° wall on (010), with the tetragonal pattern kept and the polar layers in register, moving so that each oxygen stays within its own tetrahedron of cations, with Ce in place of a cation, neutral, at (0, 0, 0) of the non-polar parent's cell, in a supercell of 264 sites, changing the crystal"], "lab_check": "No measured wall energy, barrier or binding energy was found for HfO₂ or ZrO₂, so these values are unchecked. Of the first twelve 180° walls calculated in Hf₀.₅Zr₀.₅O₂, the main method's lowest is the one that is locally Pbca, which is the one that has been imaged (PMC8814215). That is a weak test, since earlier calculations agree. A preprint's line scans find more La at two of HfO₂'s walls than in the domains (arXiv:2603.15041), and our mark, set beforehand, was that La paired with a vacancy binds by over 0.05 eV at more than half of the walls. It does so at four of the six that were calculated, one of them by only 0.07 eV, and the other two give no binding, since the vacancy hops. That too is weak, as it tests only a sign, and our rule for telling a hop was settled after those runs.", "frame": "The wall lies in the xy plane, with the domain A above it and B below, and a step moves it upwards, so that B grows. From the non-polar parent, A's cations are shifted against its anions towards +x, and B's towards −x, and at a 90° wall both towards +z as well. A row is a line of atoms along x.", "meanings": "The binding energy is how far the lowest of the wall's places lies below the defect deep in the domain that it prefers. It's about zero or negative for a defect that repels the wall. The highest climb is the largest rise from any place to a later one as the wall passes, where steps beyond those calculated are taken to have the clean barrier.", "binding_energy_eV": {"r²SCAN+rVV10": 0.266, "r²SCAN": 0.246, "PBEsol": 0.281, "LDA": 0.323, "HSE06": 0.242}, "energy_deep_in_B_less_that_deep_in_A_eV": {"r²SCAN+rVV10": 0.0, "r²SCAN": -0.003, "PBEsol": -0.001, "LDA": 0.001, "HSE06": -0.004}, "clean_wall's_barrier_eV": {"r²SCAN+rVV10": 0.096, "r²SCAN": 0.056, "PBEsol": 0.098, "LDA": 0.174, "HSE06": 0.041}, "barrier_of_the_step_through_the_defect_upwards_and_downwards_eV": {"r²SCAN+rVV10": [0.175, 0.069], "r²SCAN": [0.134, 0.037], "PBEsol": [0.188, 0.072], "LDA": [0.26, 0.129], "HSE06": [0.116, 0.025]}, "highest_climb_to_pass_the_defect_upwards_and_downwards_eV": {"r²SCAN+rVV10": [0.362, 0.362], "r²SCAN": [0.302, 0.305], "PBEsol": [0.379, 0.379], "LDA": [0.498, 0.497], "HSE06": [0.282, 0.286]}, "agreement": "The methods agree on the sign of the defect's binding energy to the wall, and span 25% of the largest value. The methods agree on the sign of the barrier of the step through the defect, as the mean of its two directions, less the clean wall's, and span 34% of the largest value. The methods agree on the sign of the highest climb to pass the defect, in the harder direction, less the clean wall's barrier, and span 24% of the largest value.", "as_the_wall_passes": {"states": ["defect deep in A", "wall 6.4 Å below the defect", "top of band 1", "wall 1.3 Å below the defect", "top of band 2", "wall 3.7 Å above the defect", "top of band 3", "wall 8.8 Å above the defect", "defect deep in B"], "energies_eV": {"r²SCAN+rVV10": [0.0, 0.011, 0.026, -0.267, -0.091, -0.161, 0.07, -0.024, 0.0], "r²SCAN": [0.0, 0.004, 0.022, -0.248, -0.114, -0.152, 0.032, -0.023, -0.003], "PBEsol": [0.0, 0.005, 0.02, -0.281, -0.093, -0.164, 0.073, -0.024, -0.001], "LDA": [0.0, 0.007, 0.003, -0.323, -0.063, -0.192, 0.144, -0.027, 0.001], "HSE06": [0.0, -0.005, 0.016, -0.246, -0.13, -0.155, 0.016, -0.023, -0.004]}}, "in_r²SCAN+rVV10": {"clean_wall_energy_mJ_per_m2": 309, "single_domain": {"lattice_Å": {"a": 5.271, "b": 5.06, "c": 5.083}, "change_of_polarisation_as_the_wall_passes_by_Berry_phases_µC_per_cm2": 107.4}, "deep_in_A": {"Ce in place of Zr": {"distances_to_the_nearest_counter_ions_Å": [2.13, 2.22, 2.26, 2.28, 2.33, 2.36, 2.36, 3.03], "Bader_charge": 2.41}, "furthest_move_of_a_host_atom": "O, by 0.17 Å"}, "deep_in_B": {"Ce in place of Zr": {"distances_to_the_nearest_counter_ions_Å": [2.13, 2.22, 2.26, 2.28, 2.33, 2.36, 2.36, 3.03], "Bader_charge": 2.41}, "furthest_move_of_a_host_atom": "O, by 0.16 Å"}, "at_the_lowest_of_the_wall's_places": {"Ce in place of Zr": {"distances_to_the_nearest_counter_ions_Å": [2.2, 2.23, 2.23, 2.24, 2.39, 2.41, 2.42, 2.43], "Bader_charge": 2.41}, "furthest_move_of_a_host_atom": "O, by 0.17 Å"}}, "from_the_last_filled_level_to_the_first_empty_one_on_the_k-mesh_deep_in_A_deep_in_B_and_at_the_lowest_place_eV": {"r²SCAN+rVV10": [2.46, 2.45, 2.58], "HSE06": [4.08, 4.08, 4.11], "with_the_walls_and_no_defect": {"r²SCAN+rVV10": 4.56, "HSE06": 5.69}}, "structure_in_r²SCAN+rVV10": {"about": "The atoms within 3.9 Å of the defect at the lowest of the wall's places, in Å from it.", "atoms": ["Ce 0.000 0.000 0.000", "O -1.368 -1.193 1.251", "O 1.392 -1.124 -1.325", "O -1.349 1.126 -1.378", "O 1.247 1.171 1.441", "O 1.264 -1.618 1.226", "O 1.278 1.579 -1.306", "O -1.370 1.486 1.339", "O -1.248 -1.650 -1.280", "Zr 2.475 -0.168 2.519", "Zr -0.078 -2.595 2.505", "Zr 2.546 0.030 -2.585", "Zr -2.517 2.617 -0.038", "Zr 2.563 2.593 0.029", "Zr -2.585 -0.012 -2.580", "Zr -2.656 -0.162 2.516", "Zr -0.025 2.606 -2.578", "O 0.709 -0.787 3.520", "Zr -2.520 -2.679 0.029", "Zr -0.076 2.709 2.499", "Zr 2.566 -2.655 -0.038", "Zr 0.005 -2.684 -2.565"]}, "run_times": ["r²SCAN+rVV10 relaxation of the unit cell in our DFT code, with starts or steps proposed by the learned potential PET-MAD, and its Berry phases (12 atoms): 42 s on 8 vCPUs (AMD EPYC).", "r²SCAN+rVV10 relaxations and elastic bands of a clean wall in our DFT code, with starts or steps proposed by the learned potential PET-MAD and a rough term for long-range fields (132 atoms): 6,799 s on 16 vCPUs (Intel Xeon).", "r²SCAN+rVV10 single points in our DFT code, with a search for lower electronic states, 3 runs (132 to 264 atoms): 1,105 to 5,403 s each on 16 vCPUs (Intel Xeon, Intel Xeon 6975P-C).", "r²SCAN+rVV10 relaxations and elastic bands of the clean wall in the defect's cell, in our DFT code, with starts or steps proposed by the learned potential PET-MAD (264 atoms): 3,686 s on 32 vCPUs (Intel Xeon).", "r²SCAN+rVV10 relaxations of the defect with the wall at one place, in our DFT code, with starts or steps proposed by the learned potential PET-MAD, 6 runs (264 atoms): 367 to 755 s each on 16 vCPUs (AMD EPYC, Intel Xeon).", "r²SCAN+rVV10 relaxations in our DFT code, where the defect's forms at the wall's places differed, from each other's: 8 s on 16 vCPUs (AMD EPYC).", "a search by the learned potential PET-MAD for forms of the defect with one anion moved far, and r²SCAN+rVV10 relaxations in our DFT code of any low ones, 6 runs: 21 to 333 s each on 16 vCPUs (AMD EPYC, Intel Xeon).", "r²SCAN+rVV10 elastic bands of one step of the wall, in our DFT code, with starts or steps proposed by the learned potential PET-MAD, 3 runs (264 atoms): 2,591 to 4,549 s each on 16 vCPUs (AMD EPYC, Intel Xeon).", "r²SCAN relaxation of the unit cell in our DFT code, with starts or steps proposed by the learned potential PET-MAD, and its Berry phases (12 atoms): 49 s on 8 vCPUs (AMD EPYC).", "r²SCAN single points in our DFT code, with a search for lower electronic states, 2 runs (264 atoms): 2,445 to 6,825 s each on 16 vCPUs (Intel Xeon).", "PBEsol relaxation of the unit cell in our DFT code, with starts or steps proposed by the learned potential PET-MAD, and its Berry phases (12 atoms): 51 s on 8 vCPUs (AMD EPYC).", "PBEsol single points in our DFT code, with a search for lower electronic states, 2 runs (264 atoms): 599 to 1,946 s each on 16 vCPUs (Intel Xeon).", "LDA relaxation of the unit cell in our DFT code, with starts or steps proposed by the learned potential PET-MAD, and its Berry phases (12 atoms): 42 s on 8 vCPUs (AMD EPYC).", "LDA single points in our DFT code, with a search for lower electronic states, 2 runs (264 atoms): 465 to 2,396 s each on 16 vCPUs (AMD EPYC).", "HSE06 relaxation of the unit cell in our DFT code, with starts or steps proposed by the learned potential PET-MAD (12 atoms): 51 s on 8 vCPUs (AMD EPYC).", "HSE06 single points in our DFT code, with a search for lower electronic states, 2 runs (264 atoms): 11,315 to 15,758 s each on 32 vCPUs (AMD EPYC, Intel Xeon)."]}